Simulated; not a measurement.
{"material": "amorphous SiO₂/largely crystalline HfO₂ with an oxide layer of 75% B and 25% Lu", "family": "dipole layers between amorphous silica and largely crystalline hafnia", "design": {"dopant": "Lu", "codopant": "B", "share": 75}, "added_cations_1e14_per_cm2": {"B": 5.44, "Lu": 1.81}, "method": "Learned potentials made this structure. NEP89 quenched the two films, and PET-MAD relaxed them, and then, with every mass set to 25 u, melted the middle of the stack at 5000 K, held it at 3200 K for 4.5 ps, cooled it to 1400 K in 9 ps and then to 100 K, and relaxed it. r²SCAN at 500 eV (PAW, Γ point, dipole correction) then relaxed it for up to 12 steps, towards 0.12 eV/Å. Atoms tagged 0 stayed where the potentials put them, and those tagged 2 moved as one body. The undoped stacks' and crystalline oxides' values were calculated beforehand in the DFT code, with the same PAW files. A threshold shift is the vacuum step of a blank, which is the same stack with a layer of HfO₂, less this stack's.", "check_against_measurements": "This method missed its check: for six elements, differences between mean shifts were 0.32 V off, where 0.25 was allowed and predicting no change gives 0.44. That supports a large change's direction, and not its size. The other quantities are unchecked. No measured shift was compared for B. No measured shift was compared for Lu.", "limits": "There is no silicon channel, gate metal or fixed charge, and the layer was put at the interface by hand. The potentials have no explicit long-range electrostatics. PET-MAD's energies favour large dipoles more than r²SCAN's do, so it probably exaggerates differences between layers. The slab's free faces can set its gap. The melt's height is fixed by an assumed volume for each oxide, which the added thickness mostly repeats.", "note": "This is one small glass. Its step scatters from glass to glass by 0.6 to 1.2 V, depending on the layer, so only the mean of many is a prediction. A state's shares are as the DFT code divides it among the atoms, and another division would give other shares.", "zero_of_the_shifts": "The blank only adds HfO₂ to HfO₂, which should shift nothing, yet its vacuum step lies 0.26 ± 0.05 V from that of the stack with no layer, for an unknown cause. So the zero of these shifts is unsure by about that much, and those from the blank were mostly more negative than the measured ones. This layer's mean shift is negative from the blank and positive from the stack with no layer, so the calculation doesn't show which way it moves a threshold.", "threshold_shift_of_all_cells_V": {"mean": -0.133, "standard_error": 0.079, "cells": 128, "mean_from_the_stack_with_no_layer": 0.132}, "r2SCAN": {"vacuum_step_hafnia_less_silica_eV": -0.717, "slab_gap_eV": 4.182, "highest_filled_state_shares": {"Si": 0.0, "O": 0.95, "Hf": 0.04, "B": 0.0, "Lu": 0.0}, "lowest_empty_state_shares": {"Si": 0.0, "O": 0.44, "Hf": 0.52, "B": 0.01, "Lu": 0.02}, "threshold_shift_V": -0.531, "largest_force_left_eV_per_angstrom": 1.784, "dopants": {"B": {"effective_coordination_number": 2.98, "oxygen_bond_angstrom": 1.364, "share_of_its_oxygens_on_Si": 0.22, "share_of_its_oxygens_on_Hf": 0.78}, "Lu": {"effective_coordination_number": 5.92, "oxygen_bond_angstrom": 2.263, "share_of_its_oxygens_on_Si": 0.08, "share_of_its_oxygens_on_Hf": 1.0}}, "Si_O_Si_bridges": 42, "oxygens_on_one_Si": 12, "O_O_bonds": 0}, "structure_from_the_learned_potentials": {"cell_angstrom": [10.5, 10.5, 29.0], "elements": "Si O O O O O O Si O Si O O Si O Si Si O O O O O O O Si O Si Si Si O Si O O Si O Si O O O Si Si O O O O O O Si Si O O O O O O Si Si O O O O O Si Si O O O O Si O Si O Si Hf O O Hf O O Hf Hf Hf O O Hf O O Hf O O O O O O Hf Hf O O Hf O O O O O O O O Hf O O Hf O O Hf Hf O O Hf O O O O O O Hf O Hf O O O Hf O O O Hf Hf Hf Hf O O O O O Hf Hf O B B O O Lu Lu O B B O B O O O O O O O B", "tags": "11101010101011101001100101010110001111101001011000011100110100110100000121111222111222112121221211121112111222122122121122212111121221212121222211111111111111111111", "positions_angstrom": [[6.997, 2.798, 11.244], [2.69, 10.274, 11.304], [0.027, 3.245, 14.201], [4.388, 4.452, 6.371], [2.449, 7.584, 11.788], [7.135, 4.186, 6.304], [4.312, 1.438, 12.347], [8.097, 5.47, 6.68], [7.603, 1.875, 12.461], [2.338, 1.19, 6.116], [6.396, 1.754, 10.099], [5.652, 2.505, 7.749], [5.47, 6.26, 9.319], [6.728, 6.132, 10.319], [9.895, 4.613, 13.417], [0.326, 8.301, 8.741], [9.126, 8.131, 12.417], [5.387, 7.601, 8.349], [7.51, 8.94, 7.282], [6.967, 9.925, 12.79], [3.637, 5.692, 12.8], [2.685, 3.723, 8.084], [7.8, 0.941, 7.873], [1.159, 3.692, 11.261], [9.202, 10.196, 5.727], [6.142, 9.104, 11.668], [0.176, 9.542, 6.058], [3.062, 6.108, 11.37], [9.549, 5.746, 5.979], [3.976, 0.672, 10.962], [9.071, 6.244, 10.649], [5.148, 8.707, 6.087], [6.307, 1.23, 8.52], [0.181, 9.492, 7.672], [1.845, 8.945, 11.153], [6.145, 3.868, 12.19], [9.584, 8.514, 9.716], [4.091, 6.246, 10.126], [8.052, 5.268, 9.836], [5.132, 10.328, 6.343], [4.572, 9.319, 18.905], [1.743, 5.409, 6.143], [5.978, 4.854, 8.585], [2.013, 4.998, 10.87], [0.517, 6.892, 7.95], [3.512, 1.686, 9.752], [6.724, 4.402, 13.646], [0.481, 6.482, 6.376], [0.49, 7.967, 5.591], [2.345, 2.781, 5.658], [3.814, 0.568, 5.798], [7.272, 8.536, 10.665], [1.658, 8.574, 9.6], [10.268, 4.234, 11.873], [2.765, 4.144, 6.513], [6.256, 7.944, 7.018], [8.012, 3.74, 10.39], [8.288, 4.712, 13.5], [8.501, 5.274, 8.255], [5.149, 10.032, 10.767], [6.557, 0.323, 5.681], [7.849, 10.387, 6.611], [7.141, 0.79, 13.594], [0.528, 9.412, 11.956], [1.267, 0.123, 5.486], [1.112, 2.743, 9.928], [5.297, 0.058, 7.969], [2.272, 2.344, 8.829], [1.971, 1.234, 7.699], [5.749, 4.013, 7.195], [7.004, 6.656, 6.4], [8.708, 7.816, 10.865], [10.067, 2.172, 23.079], [2.131, 0.396, 19.795], [7.367, 3.777, 19.879], [0.907, 5.572, 19.332], [2.149, 9.147, 17.844], [3.669, 3.921, 23.505], [2.226, 7.419, 21.984], [4.817, 5.669, 23.072], [4.835, 4.218, 15.736], [5.396, 7.923, 12.475], [5.037, 6.314, 18.563], [10.065, 5.671, 23.087], [6.067, 5.67, 21.487], [6.109, 0.419, 23.453], [1.216, 2.248, 19.32], [3.384, 5.643, 15.516], [8.917, 7.422, 23.514], [2.131, 5.603, 17.574], [8.92, 0.428, 23.513], [10.153, 3.504, 19.017], [8.918, 3.92, 23.509], [4.816, 9.166, 23.077], [0.444, 9.804, 18.61], [0.816, 9.164, 21.502], [1.646, 7.158, 15.882], [6.835, 0.842, 16.477], [9.892, 6.467, 18.39], [0.86, 3.923, 23.452], [1.998, 7.179, 19.801], [7.338, 7.495, 19.813], [2.054, 3.991, 19.902], [3.344, 9.168, 21.69], [7.793, 5.46, 17.808], [8.856, 6.806, 16.269], [3.364, 0.212, 18.121], [8.596, 2.172, 21.69], [0.86, 0.421, 23.452], [7.482, 7.421, 21.98], [3.747, 2.762, 15.138], [3.669, 7.419, 23.504], [10.068, 9.17, 23.089], [6.603, 5.637, 19.347], [8.595, 9.173, 21.703], [3.341, 5.67, 21.688], [4.377, 7.126, 13.936], [0.823, 2.17, 21.496], [6.947, 9.65, 17.352], [10.124, 9.318, 16.846], [0.815, 5.674, 21.5], [3.348, 2.168, 21.695], [6.11, 3.926, 23.452], [8.533, 2.231, 19.246], [3.669, 0.417, 23.508], [6.523, 9.274, 19.284], [1.472, 1.344, 14.35], [3.674, 10.456, 16.057], [7.393, 0.475, 19.827], [7.483, 0.422, 21.985], [1.04, 1.002, 17.506], [8.594, 5.672, 21.699], [6.109, 7.416, 23.448], [10.329, 7.553, 15.319], [7.48, 3.922, 21.98], [3.658, 1.061, 14.17], [4.816, 2.169, 23.084], [10.228, 9.252, 14.177], [6.07, 2.176, 21.502], [8.346, 1.775, 17.312], [0.859, 7.422, 23.462], [6.07, 9.165, 21.495], [2.231, 3.919, 21.979], [2.232, 0.418, 21.981], [10.034, 0.864, 19.54], [2.319, 6.044, 16.29], [8.845, 6.237, 17.51], [6.481, 3.386, 14.893], [5.267, 1.396, 17.754], [3.42, 7.468, 18.237], [10.276, 0.603, 15.681], [5.811, 5.648, 14.302], [4.524, 2.562, 17.965], [10.116, 8.959, 12.836], [5.061, 3.758, 17.644], [1.079, 2.491, 13.688], [4.292, 8.065, 15.943], [3.62, 9.289, 14.07], [10.478, 5.979, 14.028], [8.234, 0.734, 14.814], [3.23, 2.298, 18.315], [1.748, 2.812, 12.527], [5.792, 0.858, 14.577], [3.841, 9.227, 15.428]]}, "structure_after_r2SCAN": {"cell_angstrom": [10.5, 10.5, 29.0], "elements": "Si O O O O O O Si O Si O O Si O Si Si O O O O O O O Si O Si Si Si O Si O O Si O Si O O O Si Si O O O O O O Si Si O O O O O O Si Si O O O O O Si Si O O O O Si O Si O Si Hf O O Hf O O Hf Hf Hf O O Hf O O Hf O O O O O O Hf Hf O O Hf O O O O O O O O Hf O O Hf O O Hf Hf O O Hf O O O O O O Hf O Hf O O O Hf O O O Hf Hf Hf Hf O O O O O Hf Hf O B B O O Lu Lu O B B O B O O O O O O O B", "tags": "11101010101011101001100101010110001111101001011000011100110100110100000121111222111222112121221211121112111222122122121122212111121221212121222211111111111111111111", "positions_angstrom": [[7.057, 2.748, 11.21], [2.625, 10.251, 11.204], [0.064, 3.123, 14.169], [4.388, 4.452, 6.371], [2.608, 7.481, 11.78], [7.135, 4.186, 6.304], [4.309, 1.439, 12.245], [8.097, 5.47, 6.68], [7.806, 1.765, 12.281], [2.338, 1.19, 6.116], [6.399, 1.728, 10.087], [5.652, 2.505, 7.749], [5.453, 6.247, 9.29], [6.67, 6.101, 10.342], [9.937, 4.507, 13.441], [0.326, 8.301, 8.741], [9.044, 8.135, 12.394], [5.387, 7.601, 8.349], [7.51, 8.94, 7.282], [6.871, 9.848, 12.595], [3.774, 5.42, 12.498], [2.685, 3.723, 8.084], [7.8, 0.941, 7.873], [1.111, 3.653, 11.222], [9.202, 10.196, 5.727], [6.087, 9.038, 11.459], [0.176, 9.542, 6.058], [3.053, 5.983, 11.195], [9.549, 5.746, 5.979], [3.926, 0.643, 10.904], [9.038, 6.264, 10.616], [5.148, 8.707, 6.087], [6.307, 1.23, 8.52], [0.181, 9.492, 7.672], [1.902, 8.838, 11.186], [6.221, 3.706, 12.262], [9.611, 8.553, 9.729], [3.981, 6.156, 9.893], [8.018, 5.275, 9.828], [5.132, 10.328, 6.343], [4.739, 8.865, 18.428], [1.743, 5.409, 6.143], [5.978, 4.854, 8.585], [1.88, 4.989, 10.753], [0.517, 6.892, 7.95], [3.511, 1.701, 9.723], [6.78, 4.325, 13.688], [0.481, 6.482, 6.376], [0.49, 7.967, 5.591], [2.345, 2.781, 5.658], [3.814, 0.568, 5.798], [7.27, 8.541, 10.475], [1.654, 8.459, 9.639], [10.236, 4.185, 11.866], [2.765, 4.144, 6.513], [6.256, 7.944, 7.018], [8.002, 3.742, 10.348], [8.339, 4.626, 13.519], [8.501, 5.274, 8.255], [5.063, 9.988, 10.631], [6.557, 0.323, 5.681], [7.849, 10.387, 6.611], [7.27, 0.67, 13.349], [0.631, 9.151, 12.104], [1.267, 0.123, 5.486], [1.078, 2.695, 9.897], [5.297, 0.058, 7.969], [2.272, 2.344, 8.829], [1.971, 1.234, 7.699], [5.749, 4.013, 7.195], [7.004, 6.656, 6.4], [8.688, 7.84, 10.825], [10.174, 1.791, 22.573], [2.305, -0.006, 19.411], [7.55, 3.39, 19.411], [0.938, 5.122, 18.785], [2.32, 8.934, 17.447], [3.776, 3.54, 23.0], [2.334, 7.039, 21.478], [4.924, 5.288, 22.566], [4.954, 4.301, 15.877], [5.409, 7.764, 12.166], [5.221, 5.94, 17.41], [10.172, 5.29, 22.582], [6.174, 5.289, 20.981], [6.216, 0.038, 22.947], [1.412, 1.878, 18.835], [3.37, 5.431, 15.136], [9.024, 7.042, 23.008], [2.2, 4.913, 17.129], [9.028, 0.047, 23.008], [10.317, 3.156, 18.6], [9.025, 3.539, 23.003], [4.923, 8.786, 22.572], [0.775, 9.209, 18.653], [0.924, 8.784, 20.996], [1.746, 6.889, 15.964], [7.016, 0.604, 16.142], [10.016, 6.0, 17.569], [0.967, 3.542, 22.946], [1.878, 6.951, 19.164], [7.285, 7.001, 19.267], [2.182, 3.682, 19.426], [3.452, 8.787, 21.184], [7.857, 4.928, 17.394], [8.547, 6.606, 15.938], [3.603, -0.091, 17.755], [8.703, 1.792, 21.184], [0.968, 0.041, 22.946], [7.589, 7.041, 21.474], [3.962, 2.691, 15.264], [3.776, 7.039, 22.999], [10.175, 8.79, 22.583], [6.502, 5.083, 18.765], [8.702, 8.793, 21.197], [3.448, 5.289, 21.183], [4.4, 6.931, 13.602], [0.93, 1.79, 20.991], [7.055, 9.329, 16.845], [10.249, 8.953, 16.932], [0.922, 5.294, 20.994], [3.455, 1.788, 21.19], [6.217, 3.546, 22.946], [8.751, 1.813, 18.857], [3.776, 0.037, 23.002], [6.693, 8.863, 18.741], [1.571, 1.263, 14.255], [3.99, 10.313, 15.765], [7.585, 0.057, 19.351], [7.59, 0.042, 21.48], [1.426, 0.814, 17.103], [8.701, 5.292, 21.193], [6.216, 7.035, 22.942], [10.319, 7.287, 15.549], [7.587, 3.542, 21.474], [3.759, 1.145, 14.107], [4.923, 1.789, 22.579], [10.288, 8.897, 14.278], [6.177, 1.795, 20.996], [8.698, 1.332, 16.922], [0.966, 7.041, 22.956], [6.177, 8.785, 20.989], [2.338, 3.538, 21.474], [2.339, 0.038, 21.475], [10.275, 0.437, 19.109], [2.31, 5.625, 15.963], [8.75, 5.823, 16.985], [6.572, 3.431, 15.027], [5.59, 1.126, 17.534], [3.482, 7.19, 17.543], [10.383, 0.324, 15.666], [5.841, 5.603, 14.188], [4.83, 2.217, 17.925], [10.144, 8.722, 12.916], [5.273, 3.49, 17.803], [1.117, 2.404, 13.633], [4.309, 7.918, 15.53], [3.707, 9.3, 13.72], [10.58, 5.819, 14.106], [8.394, 0.465, 14.496], [3.558, 1.9, 18.279], [1.763, 2.796, 12.47], [5.971, 0.906, 14.354], [3.984, 9.134, 15.021]]}, "run_times": ["melt and quench of 2 cells with the learned potential PET-MAD, 64 runs (164 atoms): 1,990 to 3,538 s each on 4 vCPUs (AMD EPYC, Intel Xeon).", "r²SCAN relaxation, 128 runs (164 atoms): 103 to 1,039 s each on 16 vCPUs (AMD EPYC, Intel Xeon).", "HSE06 single point, 4 runs (164 atoms): 439 to 869 s each on 16 vCPUs (AMD EPYC, Intel Xeon)."]}